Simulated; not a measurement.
{"formula": "ZnSnN2", "space_group": "I-42d", "property": "point defect", "of": {"defect": "Al on Zn's site"}, "method": {"name": "r²SCAN supercell at one k-point, searched from several starting structures in PBEsol, corrected for its size, and set against HSE06's band edges", "program": "VASP 6.6.1, with our DFT code for the band edges and the permittivity, and pydefect 0.10.1 for the correction", "known_error": "Twenty donors' levels were 0.15 eV from measured ones on average, but the seven deeper than 0.1 eV were 0.4 off and the worst 1.4; formation energies were 0.5 eV off for Schottky and Frenkel pairs, nearly all in halides, and a like calculation of neutral oxygen vacancies was 0.8 eV off."}, "notes": ["Only the nearest neighbours are listed, so longer bonds may be left out."], "caution": "Some of these results are doubtful; see the notes after them.", "values": {"host_band_gap_eV": 1.17, "stable_charges": [1, 0], "transition_levels": [{"charges": "+1/0", "above_valence_band_eV": 1.17, "below_conduction_band_eV": 0.01, "kind": "shallow donor"}], "formation_energy_with_fermi_level_at_valence_band_top_eV": {"+1": -1.07, "0": 0.09}, "formation_energy_with_fermi_level_in_mid_gap_eV": -0.49, "growth_for_these_energies": {"chemical_potentials_from_elements_at_0_K_eV": {"Al": -3.1, "Zn": 0.0}, "in_equilibrium_with": ["elemental Sn", "elemental Zn", "solid AlN from the Materials Project"]}}, "structure": {"cell": {"a": 4.745, "c": 9.575}, "sites": [["Zn", "4a", 0, 0, 0], ["Sn", "4b", 0, 0, 0.5], ["N", "8d", 0.2468, 0.25, 0.125]], "relaxed_in": "r²SCAN", "starting_structure": "a calculated one from the Open Quantum Materials Database"}, "ground_state": {"method": "r²SCAN", "program": "our DFT code", "energy_above_hull_meV_per_atom": 8, "magnetic_order": "none"}, "notes_on_the_results": {"notes": ["Charges from +1 to −1 were calculated, in a supercell of 64 atoms whose images lie 9.5 Å apart. There, at one mean-value k-point, away from Γ, VASP relaxed seven defect structures with PBEsol, and then, with r²SCAN, the best at each charge that the defect held. A relaxation stops, often at its first step in the second functional, once it is predicted to gain under 4 meV more in the first or 8 meV in the second, and that gain is counted. One that runs out of steps may have up to 50 meV left. The size correction (after Kumagai and Oba) uses a static permittivity of 12.5 to 12.8 by axis, from our DFT code's perturbation theory with r²SCAN. That functional gives this crystal a direct gap of only 0.39 eV, so the permittivity is a rough one, from a coarse k-mesh that avoids the points of high symmetry.", "Aligned by the mean electrostatic potential, HSE06's valence-band top lies 0.58 eV below r²SCAN's, and its conduction-band bottom 0.19 eV above r²SCAN's, whose gap is 0.41 eV with the supercell's settings. These values leave out spin–orbit coupling, which hardly changes the ground state's gap. Unless it is said below, a deep level stays put while those edges move, so its depth changes by that edge's shift.", "The level (+1/0) is shallow: no deeper state of its electron was found by a search that began in PBEsol, and a hydrogen-like model with a calculated band mass of 0.087 free-electron masses binds it by under 0.01 eV.", "At a charge of +1, it has 4 N at 1.93 Å, where Zn had 4 N at 2.05 Å.", "By these energies the crystal can't form from N₂ at 1000 K and 1 bar (−1.03 eV for N), so the growth that needs the least of that gas is taken, whether or not it is the best.", "At a charge of −1 the extra electrons spread widely from each of the search's usual starting structures that settled in PBEsol, whose conduction band lies too low. So two distorted starting structures were relaxed again at a k-point where that band lies 0.93 eV higher. None gave a settled structure with those electrons localised in the gap. A DX centre isn't ruled out.", "With the Fermi level less than 1.07 eV above the valence-band top its energy is below zero, so it would form until it had pushed the Fermi level back.", "The remaining notes are on the crystal's structure and ground state.", "The crystal lies 8 meV per atom above another structure of this formula, one from the Materials Project in space group Pna2_1.", "In r²SCAN, a gap as narrow as this crystal's is often half the real one, or less."]}, "run_times": {"this_property": ["Our DFT code, r²SCAN single point (8 atoms, 75 k-points): 5 s on 4 vCPUs (AMD EPYC).", "Our DFT code, HSE06 single point (8 atoms, 147 k-points): 7.5 min on 16 vCPUs (AMD EPYC).", "Our DFT code, r²SCAN single point with band energies (8 atoms, 6×6×6 k-mesh, bands at 4 k-points): 9 s on 4 vCPUs (AMD EPYC).", "Our DFT code, r²SCAN DFPT permittivity and Born charges with their ground state (8 atoms, 75 k-points): 3.1 min on 4 vCPUs (AMD EPYC).", "Our DFT code, r²SCAN DFPT Γ-point phonons with their ground state (8 atoms, 75 k-points): 10 min on 4 vCPUs (AMD EPYC).", "pydefect, finite-size charge corrections, 6 runs: 2 to 3 s each on 4 vCPUs, summing to 13 s.", "Its runs, timed or not, include those on the perfect crystal, and any on an element, but not those behind its hull of competing phases."]}}